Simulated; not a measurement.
{"material": "amorphous Al₂SiO₅", "defect": "Cl in place of O", "method": "These results are calculated by density functional theory, in the hybrid HSE06 unless a key names another functional. The film is modelled by 6 periodic cells, with no surface, which were chosen from 8 for a low energy, a wide gap and few dangling bonds. First the learned potential PET-MAD-S 1.6 quenched them from the melt at about 70 K/ps, with springs to keep hot anions from pairing. r²SCAN then aged each by keeping whichever of over 100 local disturbances lowered it, and r²SCAN+rVV10 relaxed it to zero stress. Plain r²SCAN then relaxed its atoms once more. Each site is a random O atom of a cell. The film only relaxes about the defect, and isn't melted or annealed with it, so an impurity that was there during growth may be bonded otherwise. Our plane-wave PAW DFT code relaxed each charge at fixed volume and spin, first in r²SCAN (500 eV) from distorted starts and from the neighbouring charges' structures, and then in HSE06 (450 eV) from the best of those, at the k-point (¼, ¼, ¼), with Γ too for the band edges. Spin–orbit coupling and zero-point motion are left out. Charged cells have Kumagai and Oba's correction, and vertical levels that of Gake et al., both in our own code, with the film's dielectric constants from perturbation theory in r²SCAN, at Γ in one to three of its cells.", "known_error": "In our tests, mostly on vacancies, H and main-group guests in oxides and nitrides, a site's thermodynamic level in HSE06 moved by 0.05 eV in VASP at the same structures (root mean square), by 0.2 in a cell four times as large, and by 0.2 with 60% more starts, which moved a mean of six sites by 0.1. Most hardly moved, and a few by 1 eV or more. Those starts moved HSE06's vertical levels by 0.4 eV, and formation energies in both HSE06 and r²SCAN by 0.2, apart from two sites in Si₃N₄. Where we compared them, HSE06's gaps of such cells lay from about 1.5 eV under measured ones (SiO₂ and AlN) to about 1 over (Nb₂O₅), so whether a level near an edge is in a real film's gap isn't settled.", "check_against_measurements": "In HSE06, eleven vertical levels in amorphous oxides were 0.9 eV from measured absorption, photoemission and detrapping energies (root mean square), which misses our bar of 0.6, though an absorption also has the attraction that these leave out. The error in a change was 1.2 eV, against 2.1 for predicting none. HSE06's thermodynamic levels in two silicate glasses failed against redox potentials in melts: under 80% of pairs were in order, and changes were worse than predicting none. A melt compensates each charge and these cells don't, and the errors follow the defect's charge, by about 1 eV for each unit.", "warnings": ["Some of these results are doubtful; see the notes after them."], "definitions": "A level is the Fermi level at which two relaxed charges are equal in energy, whatever barrier lies between them. A vertical level keeps the atoms of its first charge, and has no attraction between electron and hole. Each method's edges are its own highest filled and lowest empty levels of the same cell with nothing added. They can be tail states, and they and the film's own traps can lie on the miscoordinated atoms that a fast quench leaves. U is the level at which a charge gains an electron less that at which it loses one. It is given only at sites where every carrier is on or beside the defect, so its mean needn't be the difference of the mean levels. A carrier counts as spread if under about half of it lies in a sphere of 15 atoms' volume. So small a cell can't hold a shallow, hydrogen-like state. A state with no unpaired electron is spin-restricted. Each method has its own state of each charge, which is the lowest that it found, except that one with a spread carrier has to be 0.7 eV lower to count, and one with a carrier trapped elsewhere 0.5 eV. Charges that weren't tried can be lower, as the film itself can trap further carriers. A bond is any contact within 0.45 Å of the covalent radii's sum that no third atom bridges at over 80°. Formation energies have the Fermi level at the method's own valence edge, and exchange atoms with Cl₂ molecules and O₂ molecules. They leave out what the glass itself gained, where undoing the defect shows a gain. An atom's spin or share is that in its Voronoi cell.", "charges_tried": ["+1", "0", "−1"], "site": "6 of 6", "place_angstrom": [0.96, 7.85, 3.17], "bonds_of_the_O_that_was_there_in_r2scan": "Al at 1.75, Al at 1.85, Al at 1.91 Å", "the_host_cells_atoms_by_number_of_bonds_in_r2scan": {"Al": {"4": 16, "5": 12}, "O": {"2": 30, "3": 40}, "Si": {"4": 14}}, "structure_before_relaxing_made_from_the_r2scan_host": {"lattice_angstrom": [[10.756, -0.027, -0.294], [-0.025, 11.6, -0.233], [-0.302, -0.238, 11.063]], "positions_angstrom": {"Al1": [3.7, 5.44, 9.63], "Al2": [6.23, 11.25, 5.33], "Al3": [1.6, 9.46, 2.93], "Al4": [10.2, 5.68, 7.86], "Al5": [1.47, 8.46, 7.43], "Al6": [0.37, 2.88, 9.09], "Al7": [8.28, 5.24, 5.98], "Al8": [6.31, 8.05, 1.37], "Al9": [2.16, 4.86, 0.36], "Al10": [10.16, 1.67, 4.22], "Al11": [3.55, 9.55, 9.63], "Al12": [0.6, 6.33, 2.18], "Al13": [4.52, 2.44, 5.74], "Al14": [3.62, 1.54, 2.77], "Al15": [4.08, 5.71, 5.46], "Al16": [8.96, 6.62, -0.29], "Al17": [0.92, 7.25, 9.82], "Al18": [1.61, 6.89, 4.69], "Al19": [8.89, 1.44, 1.36], "Al20": [6.4, 11.24, 2.11], "Al21": [2.3, 0.08, 4.79], "Al22": [10.54, 3.34, 0.12], "Al23": [7.59, 9.15, 4.2], "Al24": [10.59, 11.25, 8.12], "Al25": [3.98, 10.25, 1.8], "Al26": [8.38, 6.52, 2.61], "Al27": [1.57, 1.5, 6.78], "Al28": [7.94, 3.71, 8.82], "O29": [10.15, 5.16, 5.93], "O30": [2.06, 5.95, 10.19], "O31": [6.15, 1.55, 5.4], "O32": [7.86, 4.78, 10.47], "O33": [4.34, 1.95, 10.14], "O34": [0.55, 1.34, 8.21], "O35": [8.7, 1.38, 5.02], "O36": [0.85, 1.13, 5.23], "O37": [7.33, 5.46, 1.78], "O38": [0.73, 4.38, 8.18], "O39": [0.91, 10.24, 4.43], "O40": [10.05, 0.82, 2.66], "O41": [5.68, 9.67, 1.6], "O42": [4.01, 2.84, 1.74], "O43": [4.5, 1.97, 7.45], "O44": [2.85, 10.75, 3.15], "O45": [10.93, 9.98, 6.81], "O46": [7.53, 3.79, 5.47], "O47": [6.48, 8.93, 5.52], "O48": [2.91, 9.05, 6.61], "O49": [7.57, 0.45, 1.4], "O50": [0.72, 5.58, 3.87], "O51": [8.55, 4.98, 7.77], "O52": [9.98, 6.33, 9.64], "O53": [4.97, 8.73, 10.13], "O54": [4.62, 10.82, 5.7], "O55": [7.49, 8.03, 2.77], "O56": [8.89, 5.62, 3.96], "O57": [4.78, 0.3, 2.25], "O58": [3.07, 10.34, 0.15], "O59": [0.81, 10.67, 1.45], "O60": [1.17, 3.09, 10.63], "O61": [0.91, 8.56, 0.13], "O62": [3.37, 6.75, 4.04], "O63": [2.13, 3.08, 6.52], "O64": [3.39, 4.72, 8.12], "O65": [10.51, 1.47, 0.44], "O66": [7.72, 6.84, 6.01], "O67": [2.46, 0.01, 6.62], "O68": [9.64, 6.78, 1.37], "O69": [3.65, 4.31, 11.01], "O70": [7.4, 7.72, -0.21], "O71": [4.5, 4.09, 5.25], "O72": [9.25, 9.3, 4.67], "O73": [5.19, 6.23, 9.57], "O74": [7.98, 2.1, 7.43], "O75": [9.51, 3.05, 9.51], "O76": [3.52, 1.48, 4.55], "O77": [1.89, 1.41, 2.39], "O78": [8.84, 3.21, 1.08], "O79": [2.42, 6.11, 1.73], "O80": [3.88, 10.71, 8.41], "O81": [5.09, 6.79, 6.32], "O82": [6.61, 7.99, 8.13], "O83": [2.16, 8.56, 9.12], "O84": [0.73, 8.02, 5.75], "O85": [0.52, 7.11, 8.06], "O86": [2.28, 5.75, 6.07], "O87": [10.27, 3.33, 3.86], "O88": [9.01, 0.02, 8.82], "O89": [6.41, 0.77, 9.01], "O90": [6.9, 10.75, 3.74], "O91": [5.02, 6.96, 1.79], "O92": [0.49, 4.81, 1.18], "O93": [7.39, 11.21, 6.59], "O94": [6.25, 3.36, 8.94], "O95": [6.31, 3.35, 0.64], "O96": [0.62, 10.74, 9.84], "O97": [3.12, 8.65, 2.15], "Si98": [3.58, 10.49, 6.85], "Si99": [-0.05, 9.46, 5.51], "Si100": [6.43, 7.64, 6.51], "Si101": [3.56, 7.09, 2.4], "Si102": [1.43, 10.06, -0.04], "Si103": [7.59, 4.28, 0.76], "Si104": [5.33, 2.02, 8.82], "Si105": [2.13, 4.52, 7.2], "Si106": [0.58, 0.71, 1.92], "Si107": [10.25, 4.82, 4.34], "Si108": [7.6, 2.24, 5.79], "Si109": [7.7, 0.53, 8.07], "Si110": [5.96, 7.61, 9.55], "Si111": [4.73, 3.16, 0.37], "Cl112": [0.96, 7.85, 3.17]}}, "gap_in_hse06_ev": 5.57, "gap_in_r2scan_ev": 4.43, "levels": [{"charges": "+1/0", "above_valence_edge_in_hse06_ev": 4.11, "below_conduction_edge_in_hse06_ev": 1.46, "above_valence_edge_in_r2scan_ev": 3.23, "notes_on_hse06": ["Here a carrier lies mainly on the film's atoms beyond the defect's first neighbours at charge 0, in a trap that the film has anyway or that the defect made."]}, {"charges": "0/−1", "above_valence_edge_in_hse06_ev": 3.87, "below_conduction_edge_in_hse06_ev": 1.7, "above_valence_edge_in_r2scan_ev": 3.1, "notes_on_hse06": ["Here a carrier lies mainly on the film's atoms beyond the defect's first neighbours at charge 0 and −1, in a trap that the film has anyway or that the defect made."]}, {"charges": "+1/−1", "above_valence_edge_in_hse06_ev": 3.99, "below_conduction_edge_in_hse06_ev": 1.58, "above_valence_edge_in_r2scan_ev": 3.17, "notes_on_hse06": ["Here a carrier lies mainly on the film's atoms beyond the defect's first neighbours at charge −1, in a trap that the film has anyway or that the defect made."]}], "states_in_hse06": [{"charge": "+1", "unpaired_electrons": 0, "lowest_of_the_charges_tried_at_fermi_levels": "below 3.99 eV", "formation_energy_in_hse06_ev": 0.65, "formation_energy_in_r2scan_ev": 1.48, "correction_included_in_hse06_ev": 0.34, "bonds_of_the_added_Cl": "Al at 2.15, Al at 2.37 Å", "unpaired_electrons_tried_in_either_method": [0], "starts": {"HSE06": 1, "r²SCAN": 7}, "largest_force_ev_per_angstrom": 0.012, "relaxed_positions_of_atoms_that_moved_over_0.15_angstrom": {"Al3": [1.56, 9.82, 2.89], "Al10": [10.32, 1.73, 4.23], "Al12": [0.45, 6.14, 2.1], "Al13": [4.67, 2.44, 5.7], "Al18": [1.68, 6.75, 4.96], "Al21": [2.55, 0.12, 4.89], "Al26": [8.2, 6.35, 2.58], "O29": [10.11, 5.35, 5.93], "O35": [8.87, 1.39, 5.05], "O36": [1.01, 1.13, 5.18], "O37": [7.1, 5.34, 1.75], "O39": [1.04, 10.26, 4.52], "O40": [10.15, 0.96, 2.63], "O44": [2.83, 11.03, 3.05], "O50": [0.6, 5.84, 3.89], "O54": [4.5, 10.82, 5.53], "O56": [8.79, 5.49, 3.93], "O59": [0.89, 10.84, 1.35], "O61": [0.85, 8.71, -0.01], "O68": [9.47, 6.38, 1.32], "O77": [1.93, 1.63, 2.23], "O79": [2.24, 6.28, 1.76], "O80": [4.07, 10.6, 8.35], "O87": [10.5, 3.42, 4.0], "O91": [4.85, 7.06, 1.81], "O92": [0.56, 4.62, 1.25], "O93": [7.25, 11.19, 6.65], "O95": [6.33, 3.23, 0.48], "O96": [0.77, 10.87, 9.75], "O97": [2.96, 8.76, 2.38], "Si101": [3.41, 7.17, 2.46], "Si106": [0.65, 0.87, 1.84], "Cl112": [-0.03, 8.38, 2.67]}}, {"charge": "0", "unpaired_electrons": 1, "carriers": "some trapped elsewhere in the film", "formation_energy_in_hse06_ev": 4.77, "formation_energy_in_r2scan_ev": 4.71, "bonds_of_the_added_Cl": "Al at 2.20, Al at 2.32 Å", "shortest_new_or_shortened_unbridged_contacts_between_the_films_cations": ["Al3–Al18 at 2.69 Å"], "atoms_with_most_spin": [{"atom": "Al3", "spin": 0.34, "from_the_added_atom_angstrom": 2.2, "bonds": "O at 1.76, O at 1.81, O at 1.82, Cl at 2.20, Al at 2.69 Å"}, {"atom": "Al18", "spin": 0.3, "from_the_added_atom_angstrom": 3.2, "bonds": "O at 1.81, O at 1.81, O at 1.82, O at 1.96, Al at 2.69 Å"}], "unpaired_electrons_tried_in_either_method": [1], "starts": {"HSE06": 3, "r²SCAN": 12}, "largest_force_ev_per_angstrom": 0.02, "relaxed_positions_of_atoms_that_moved_over_0.15_angstrom": {"Al3": [1.97, 9.24, 3.53], "Al10": [10.24, 1.82, 4.2], "Al12": [0.52, 6.22, 2.11], "Al15": [4.2, 5.61, 5.47], "Al18": [1.82, 6.92, 4.89], "Al26": [8.26, 6.4, 2.58], "O37": [7.17, 5.34, 1.81], "O39": [0.97, 10.27, 4.64], "O40": [10.09, 0.97, 2.65], "O50": [0.68, 5.91, 3.9], "O59": [0.75, 10.91, 1.22], "O61": [0.79, 8.72, -0.12], "O62": [3.51, 6.49, 4.0], "O68": [9.51, 6.46, 1.31], "O71": [4.62, 4.0, 5.3], "O83": [2.28, 8.43, 9.07], "O87": [10.5, 3.49, 3.92], "O92": [0.55, 4.68, 1.25], "O96": [0.88, 10.84, 9.69], "O97": [3.21, 8.57, 2.38], "Si107": [10.29, 4.98, 4.37], "Cl112": [0.16, 8.46, 2.57]}}, {"charge": "−1", "unpaired_electrons": 0, "carriers": "some trapped elsewhere in the film", "lowest_of_the_charges_tried_at_fermi_levels": "above 3.99 eV", "formation_energy_in_hse06_ev": 8.64, "formation_energy_in_r2scan_ev": 7.82, "correction_included_in_hse06_ev": 0.21, "bonds_of_the_added_Cl": "Al at 2.26, Al at 2.32 Å", "shortest_new_or_shortened_unbridged_contacts_between_the_films_cations": ["Al3–Al18 at 2.43 Å"], "trapped_pairs": [{"what": "a pair of electrons", "mainly_on": [{"atom": "Al18", "share": 0.33, "from_the_added_atom_angstrom": 3.1, "bonds": "O at 1.81, O at 1.82, O at 1.85, Al at 2.43 Å"}, {"atom": "Al3", "share": 0.27, "from_the_added_atom_angstrom": 2.3, "bonds": "O at 1.80, O at 1.85, O at 1.94, Cl at 2.32, Al at 2.43 Å"}]}], "unpaired_electrons_tried_in_either_method": [0, 2], "starts": {"HSE06": 1, "r²SCAN": 25}, "largest_force_ev_per_angstrom": 0.015, "relaxed_positions_of_atoms_that_moved_over_0.15_angstrom": {"Al2": [6.28, 11.1, 5.4], "Al3": [2.23, 9.01, 3.74], "Al8": [6.31, 8.13, 1.15], "Al13": [4.57, 2.31, 5.8], "Al15": [4.28, 5.6, 5.3], "Al18": [1.68, 6.99, 4.98], "Al26": [8.27, 6.45, 2.55], "O37": [7.17, 5.38, 1.79], "O39": [1.02, 10.22, 4.66], "O44": [2.94, 10.61, 3.32], "O48": [2.79, 9.14, 6.65], "O50": [0.64, 5.89, 3.91], "O54": [4.69, 10.78, 5.88], "O58": [3.05, 10.18, 0.23], "O59": [0.69, 10.9, 1.19], "O61": [0.71, 8.73, -0.16], "O62": [4.16, 6.17, 3.67], "O68": [9.53, 6.5, 1.3], "O70": [7.46, 7.72, -0.35], "O71": [4.64, 3.96, 5.43], "O72": [9.21, 9.45, 4.64], "O73": [5.21, 6.24, 9.41], "O84": [0.49, 8.01, 5.88], "O87": [10.44, 3.46, 3.93], "O91": [5.02, 6.97, 1.25], "O96": [0.89, 10.85, 9.69], "O97": [3.41, 8.49, 2.42], "Si101": [3.8, 6.9, 2.3], "Cl112": [0.31, 8.47, 2.56]}}], "notes_on_the_results": {"warnings": ["HSE06 often shares a hole between two O in silica, as at five of our six sites of Al there, where spin resonance finds it on one."]}}